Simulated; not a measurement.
{"formula": "V4SnGeN2", "space_group": "P-6m2", "property": "electric field gradients and quadrupole couplings", "method": {"name": "r²SCAN", "program": "dft", "known_error": "In our tests on 74 crystals, none a known magnet or with a U, 83 quadrupole couplings lay typically 10% from the measured ones, but small ones can be far off, and in four salts with nearly degenerate d orbitals Fe's Mössbauer splittings were mostly 1.6 to 3 times too large."}, "notes": ["The gradients are for atoms at rest. Vzz is the tensor's principal value of largest size. A coupling is the size of eQVzz/h, for the isotope's tabulated quadrupole moment Q (Stone, IAEA, INDC(NDS)-0833, 2021). A site's number counts its element's sites in the structure's order.", "Spin–orbit coupling is left out, which can move the gradients at and beside Sn. In our tests it moved some heavy elements' by next to nothing, and Bi's in Bi₂Se₃ by over half.", "The gradients are those of the magnetic state, whose order, uneven filling of the orbitals or slight distortion can give a site a gradient or an asymmetry that the structure's symmetry forbids. Where it makes a site's atoms differ, the largest is given. An NQR line leaves out the hyperfine field of that order, which would split it.", "The remaining notes are on the crystal's structure and ground state.", "r²SCAN can give a metal moments that are too large, or that the real one lacks, and can choose the wrong order."], "caution": "Some of these results are doubtful; see the notes after them.", "structure": {"cell": {"a": 3.071, "c": 12.547}, "sites": [["V", "2g", 0, 0, 0.3404], ["V", "2h", "1/3", "2/3", 0.1803], ["Sn", "1a", 0, 0, 0], ["Ge", "1d", "1/3", "2/3", 0.5], ["N", "2i", "2/3", "1/3", 0.2595]], "relaxed_in": "r²SCAN", "starting_structure": "a calculated one from the Open Quantum Materials Database"}, "values": {"sites": {"V1": {"Vzz_1e21_V_per_m2": -1.26, "asymmetry": 0.0, "Vzz_axis": "along c", "isotope": "51V", "quadrupole_coupling_size_MHz": 1.59, "highest_NQR_line_MHz": 0.34}, "V2": {"Vzz_1e21_V_per_m2": -0.05, "asymmetry": 0.0, "Vzz_axis": "along c", "isotope": "51V", "quadrupole_coupling_size_MHz": 0.063, "highest_NQR_line_MHz": 0.014}, "Sn": {"Vzz_1e21_V_per_m2": -28.4, "asymmetry": 0.0}, "Ge": {"Vzz_1e21_V_per_m2": -20.1, "asymmetry": 0.0, "isotope": "73Ge", "quadrupole_coupling_size_MHz": 95.1, "highest_NQR_line_MHz": 15.9}, "N": {"Vzz_1e21_V_per_m2": -0.17, "asymmetry": 0.0, "isotope": "14N", "quadrupole_coupling_size_MHz": 0.085, "highest_NQR_line_MHz": 0.064}}}, "ground_state": {"method": "r²SCAN", "program": "dft", "energy_above_hull_meV_per_atom": 105, "magnetic_order": "ferrimagnetic"}, "notes_on_the_results": {"notes": ["At V2, a coarser mesh of k-points changes the gradient by 40%.", "By Löwdin's projections, V1's d orbitals hold 3.88 electrons, and dxy + dx²−y² − (dxz + dyz)/2 − dz² is −0.15, with z along the axis of Vzz; V2's d orbitals hold 3.91 electrons, and dxy + dx²−y² − (dxz + dyz)/2 − dz² is −0.10, with z along the axis of Vzz. These counts move charge from anions to cations, so they compare only between sites with like neighbours, and to about 0.03 electron. A positive imbalance makes Vzz more positive, but uneven p orbitals, which aren't counted, often outweigh it.", "At Sn, Ge and N, a coarser mesh of k-points may change the gradient by up to a quarter, or by 0.04 × 10²¹ V/m² where it is small."]}, "run_times": {"this_property": ["r²SCAN single point with electric field gradients, 2 runs (8 atoms, spin-polarised): 89 s (2,205 k-points) and 2.2 min (5,103 k-points) on 16 vCPUs (Intel Xeon).", "r²SCAN single point (8 atoms, 1,024 k-points, spin-polarised): 3.8 min on 4 vCPUs (Intel Xeon).", "Together these used 75 vCPU-minutes."]}}